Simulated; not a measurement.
{"formula": "AgPuCl4", "space_group": "C2/m", "property": "effective masses", "method": {"name": "r²SCAN+rVV10 without spin–orbit coupling or phonons, as the bare bands' conductivity masses, averaged over each edge's carriers at 300 K", "program": "The DFT code and BoltzTraP2 26.3.1"}, "notes": ["The layers lie in the bc plane.", "A carrier's mass is the harmonic mean over directions.", "The distance to the next band is the least at one k-point, among the states within 0.1 eV of the edge.", "The masses are averaged over magnetic domains.", "The moments are held in their order, which a real crystal may have lost at 300 K. Another order, even of nearly the same energy, can halve or double a heavy mass.", "Values are capped at 50 mₑ. A heavier mass is only rough, and the interpolation's noise can make it far too light.", "In reality an actinide's 5f bands are much changed by spin–orbit coupling and by correlation, which are left out, so the figures for any edge that is made of them are only a rough guide.", "The remaining notes are on the crystal's structure and ground state.", "A partly filled 5f shell has several states in r²SCAN, and a calculation can end in one that is up to 0.1 eV per atom above the lowest, with another gap and another ranking of the magnetic orders.", "r²SCAN puts the filled 5f levels of plutonium too high and the empty ones too low, so the real gap may be much wider than r²SCAN's, as it was by 1.5 to 2 eV in our tests of three dioxides.", "With spin–orbit coupling a gap in r²SCAN+rVV10 is usually too narrow, so it needn't be nearer the real one than the gap without.", "r²SCAN+rVV10 can choose the wrong magnetic order, or give one to a crystal that really has none."], "caution": "Some of these results are doubtful; see the notes after them.", "structure": {"cell": {"a": 11.796, "b": 4.189, "c": 6.644, "beta": 100.2}, "sites": [["Ag", "2a", 0, 0, 0], ["Pu", "2d", 0, 0.5, 0.5], ["Cl", "4i", 0.1312, 0, 0.3988], ["Cl", "4i", 0.3773, 0, 0.1203]], "relaxed_in": "r²SCAN+rVV10", "starting_structure": "a calculated one from the Alexandria database"}, "values": {"electron_mass_mₑ": "over 50", "electron_masses_by_direction_mₑ": {"along a": 42, "along b": 49, "normal to the ab plane": "over 50"}, "electron_mass_within_layers_mₑ": "over 50", "electron_density_of_states_mass_mₑ": 25, "effective_density_of_conduction_states_at_300_K_per_cm3": 3.1e+21, "distance_to_the_next_conduction_band_of_its_spin_eV": 0.19, "hole_mass_mₑ": "over 50", "hole_masses_by_direction_mₑ": {"at 16° from [10−1]": "over 50", "at 16° from [101]": "over 50", "along b": "over 50"}, "hole_mass_within_layers_mₑ": "over 50", "hole_density_of_states_mass_mₑ": 32, "effective_density_of_valence_states_at_300_K_per_cm3": 4.5e+21, "distance_to_the_next_valence_band_of_its_spin_eV": 0.07}, "ground_state": {"method": "r²SCAN+rVV10", "program": "dft", "energy_above_hull_meV_per_atom": 86, "magnetic_order": "antiferromagnetic"}, "notes_on_the_results": {"notes": ["Electrons: 41.9 mₑ along a, 48.7 along b and 2700 normal to the ab plane, with a harmonic mean of 67. Within the layers the mass runs from 48.7 mₑ along b to 910 along c, with a harmonic mean of 93, or 49.4 with the heavier counted as 50. Their density-of-states mass, with all bands and valleys, is 25.0 mₑ. At the edge's own wavevector, the next band of its spin lies 0.24 eV higher. Among the states within 0.1 eV of the edge, that vertical distance falls to about 0.19 eV.", "Holes: 410 mₑ at 16° from [10−1], 580 at 16° from [101] and 670 along b, with a harmonic mean of 530. Within the layers the mass runs from 460 mₑ along c to 670 along b, with a harmonic mean of 540. Their density-of-states mass, with all bands and valleys, is 31.7 mₑ. At the edge's own wavevector, the next band of its spin lies 0.08 eV lower. Among the states within 0.1 eV of the edge, that vertical distance falls to about 0.07 eV.", "The gap of these bands, 1.10 eV, is well under HSE06's, 3.24, so their edges may be other states than the real ones, or have other shapes.", "The magnetic cell is twice as large as the crystal's primitive cell. That folds the bands, so the next band can be the same one, brought from another wavevector.", "The remaining notes are on the crystal's structure and ground state.", "The ground state's moments on plutonium are the spins alone, without the orbital moments that spin–orbit coupling brings. The real moments on plutonium, and their order, may be quite different, or they may vanish."], "on_the_method": {"known_error": "We have no test on magnets or on bands as narrow as its electrons' and holes', whose masses depend strongly on the functional, and whose real carriers often hop as small polarons."}}, "run_times": {"this_property": ["r²SCAN+rVV10 single point with band energies, 5 runs (12 atoms, 144 k-points, spin-polarised): from 77 s (bands at 1 k-point) to 3.5 min (bands at 320 k-points) on 16 vCPUs (Intel Xeon), summing to 11 min.", "BoltzTraP2, band interpolation and Boltzmann transport (12 atoms, 12 bands, 88 irreducible k-points): 10 s on 4 vCPUs (AMD EPYC).", "Together these used 2.9 vCPU-hours."]}}